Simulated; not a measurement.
{"formula": "LiPaCl5", "space_group": "C2/c", "property": "band gap", "method": {"name": "HSE06, without phonons or spin–orbit coupling", "program": "dft", "known_error": "We have no test on such magnets, and in our tests on four magnetic dioxides of actinides HSE06 missed the measured gap by 0.3 eV on average."}, "notes": ["Spin–orbit coupling, which is left out, splits a partly filled f shell, and may change this gap markedly.", "Coordinates of k are in the reciprocal axes of the conventional cell.", "The remaining notes are on the crystal's structure and ground state.", "Few compounds of Pa have been made, so a missing competing phase is likelier than usual.", "A partly filled 5f shell has several states in r²SCAN, and a calculation can end in one that is up to 0.1 eV per atom above the lowest, with another gap and another ranking of the magnetic orders.", "r²SCAN puts the filled 5f levels of protactinium too high and the empty ones too low, so the real gap may be much wider than r²SCAN's, as it was by 1.5 to 2 eV in our tests of three dioxides.", "r²SCAN+rVV10 can choose the wrong magnetic order, or give one to a crystal that really has none."], "caution": "The crystal's structure or ground state is in some doubt; see the notes after the results.", "structure": {"cell": {"a": 10.344, "b": 9.012, "c": 10.196, "beta": 118.53}, "sites": [["Li", "4e", 0, 0.1549, 0.25], ["Pa", "4c", 0.25, 0.25, 0], ["Cl", "4e", 0, 0.6655, 0.25], ["Cl", "8f", 0.123, 0.3138, 0.1614], ["Cl", "8f", 0.1624, 0.0262, 0.4688]], "relaxed_in": "r²SCAN+rVV10", "starting_structure": "a calculated one from the Alexandria database"}, "values": {"band_gap_eV": 3.34, "gap_type": "direct", "valence_top_at": "zone-boundary point k = (0.5, 0.5, −0.5)", "conduction_bottom_at": "zone-boundary point k = (0.5, 0.5, −0.5)", "least_direct_gap_eV": 3.34, "band_gap_with_spin_orbit_eV": null}, "ground_state": {"method": "r²SCAN+rVV10", "program": "dft", "energy_above_hull_meV_per_atom": 71, "band_gap_eV": 1.19, "band_gap_with_spin_orbit_eV": 0.91, "magnetic_order": "antiferromagnetic", "kind_of_order_is_decided_in_this_method": false}, "notes_on_the_results": {"notes": ["The valence bands are as high at the zone-boundary point k = (0, 0, 0.5), to within 0.01 eV.", "HSE06 with spin–orbit coupling isn't set up here for magnets. The change that the coupling makes in r²SCAN+rVV10 would leave a gap of 3.07 eV, but what it does to this partly filled shell there needn't hold in HSE06.", "The remaining notes are on the crystal's structure and ground state.", "The ground state's moments on protactinium are the spins alone, without the orbital moments that spin–orbit coupling brings. The real moments on protactinium, and their order, may be quite different, or they may vanish.", "The magnetic order is undecided, since the lowest states are too close to rank with confidence.", "The gap depends on the order: in r²SCAN+rVV10 and on the same k-points, another state, with a net moment of 1.0 μB per formula unit, has a gap that is 0.16 eV narrower."]}, "run_times": {"this_property": ["HSE06 single point with band energies, 2 runs (14 atoms, 18 k-points, spin-polarised): 4.6 min (bands at 4 k-points) and 6.0 min (bands at 6 k-points) on 16 vCPUs (Intel Xeon).", "PBEsol+U single point, 2 runs (14 atoms, 9 k-points, spin-polarised): 27 to 45 s each on 4 vCPUs (Intel Xeon).", "PBEsol+U search for the lowest filling of the orbitals (14 atoms, 9 k-points, spin-polarised, light settings): 81 s on 4 vCPUs (Intel Xeon).", "Together these used 3.0 vCPU-hours."]}}